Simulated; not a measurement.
{"formula": "Ba2MnS4", "space_group": "I4/mmm", "property": "magnetocrystalline anisotropy and orbital moments", "method": {"name": "r²SCAN with spin–orbit coupling, in the projected form, by second variation, summed by tetrahedra", "program": "dft", "known_error": "On 20 ferromagnetic metals in our tests, given their measured structures and orders, it had the measured easy direction for 16 and the anisotropy constant within a factor of two for 10, but another order can reverse its sign. r²SCAN has no unique form for spins that can tilt. On 60 random magnets with small cells, in the DFT code but with smearing, older PAW data and coarser k-meshes, the spin–orbit part in its multicollinear form, which we trust less, differed from the projected form's by a median of 21%, and had the other sign for 6. In the projected form, second variation came within 10% of self-consistent runs for 56 of the 58 of those that had both."}, "notes": ["The anisotropy is for 0 K, and includes the dipolar energy. We haven't tested the orbital moments against measurements.", "An element's sites are numbered as they come in the structure.", "The remaining notes are on the crystal's structure and ground state.", "Without a U, r²SCAN+rVV10 can turn an insulating sulfide or selenide with moments into a metal, as r²SCAN did GaV₄S₈ in our tests, though most such metals had no gap in HSE06 either.", "r²SCAN+rVV10 can give a metal moments that are too large, or that the real one lacks, and can choose the wrong order."], "structure": {"cell": {"a": 4.719, "c": 15.455}, "sites": [["Ba", "4e", 0, 0, 0.3587], ["Mn", "2a", 0, 0, 0], ["S", "4c", 0, 0.5, 0], ["S", "4e", 0, 0, 0.1568]], "relaxed_in": "r²SCAN+rVV10", "starting_structure": "a calculated one from the Alexandria database"}, "values": {"anisotropy_constant_MJ_per_m3": -0.088, "anisotropy_energy_meV_per_magnetic_atom": -0.095, "easy_plane_at_right_angles_to": "c", "direction_is_clear_of_the_k_point_error": true, "field_that_turns_it_out_of_the_plane_T": 1.0, "spin_magnetisation_T": 0.21, "orbital_moments_μB": {"spins along c": {"Mn": 0.007, "S1": 0.004, "S2": 0.005}, "spins along a": {"Mn": 0.002, "S1": 0.008, "S2": 0.006}}}, "ground_state": {"method": "r²SCAN+rVV10", "program": "dft", "energy_above_hull_meV_per_atom": 57, "magnetic_order": "ferromagnetic"}, "notes_on_the_results": {"notes": ["Spin–orbit coupling is added to the collinear state by second variation. In r²SCAN the spin moments within atomic spheres are Mn 3.38, S1 −0.09, S2 −0.10 μB.", "The spins lie in the plane at right angles to c. Along c they cost 0.095 meV per magnetic atom more, so K = −0.088 MJ/m³, to within about 0.039 from the k-points and how they are summed.", "In meV per magnetic atom, the energy along a less that along c is made of −0.107 from spin–orbit coupling in second variation with smearing, +0.031 from removing the smearing and −0.019 from the dipolar fields between the atoms (without a sample's shape). Half the change in each element's spin–orbit energy is Ba +0.014, Mn −0.103, S −0.018. That splits what two elements cause together equally between them, and would add up to the first part if second order were exact.", "Orbital moments are means over a site's atoms, projected on orthogonalised (Löwdin) atomic orbitals, in second variation, and positive where parallel to the atom's spin.", "As a magnet it has no easy axis, and so no magnetic hardness.", "The dipolar part is summed over the spin density of the run without spin–orbit coupling. It leaves out each atom's field on itself, taking an atom to be all the points that lie nearest to it. With touching spheres as the atoms, it would be −0.018 meV per magnetic atom, in place of −0.019.", "In its projected form, r²SCAN sees the spin density only along the direction that is being tested, so a tilt of the spins away from that direction has no exchange field.", "The finest k-mesh has 1,944 points. The directions' energies are summed on it by tetrahedra, which have no smearing but converge more slowly with the k-mesh. The density, the spin and orbital moments and the elements' shares have a Gaussian smearing of 0.1 eV. The PAW data and the cutoff, of 528 eV, are the defaults of the DFT code."]}, "run_times": {"this_property": ["r²SCAN single point (7 atoms, 243 k-points, spin-polarised): 22 s on 4 vCPUs (Intel Xeon).", "NumPy and SciPy, dipolar sum over the spin density: 7 s on 4 vCPUs (Intel Xeon).", "r²SCAN single point with force-theorem magnetic anisotropy, continued from the converged state (7 atoms, 243 k-points, 1,944-point k-mesh for the non-self-consistent bands, spin-polarised): 2.9 min on 4 vCPUs (Intel Xeon).", "Together these used 14 vCPU-minutes."]}}